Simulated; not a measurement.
{"material": "amorphous Zr₅₁Mo₄₉", "nominal_atomic_percent": {"Mo": 49.0, "Zr": 51.0}, "how_its_cells_were_made": "The learned potential PET-MAD-S 1.6 cooled 6 melts of about 100 atoms (starting temperature 1800 to 2100 K) at 14 to 17 K/ps, with its pressure corrected to DFT's, to 45% of their starting temperature, and then to 300 K in a few ps. VASP, in r²SCAN at one k-point, without spin, then relaxed each glass's atoms and volume at 0 K. So fast a quench leaves more disorder than a real glass has, and the composition may really crystallise or unmix.", "cell": "Number 4 of 6. One cell's values scatter about the glass's.", "atoms_in_the_cell": {"Mo": 49, "Zr": 51}, "structure": {"method": "A learned potential's quench, relaxed in r²SCAN by VASP.", "cubic_cell_side_angstrom": 12.495, "positions_angstrom": {"Mo": [[7.77, 12.27, 1.11], [4.8, 9.78, 10.94], [1.18, 12.0, 8.65], [1.69, 1.88, 10.39], [6.72, 4.5, 9.89], [9.62, 11.47, 2.8], [1.88, 11.42, 11.17], [9.61, 10.99, 11.9], [5.13, 7.8, 0.42], [5.83, 9.88, 5.49], [3.54, 5.7, 0.52], [3.51, 11.64, 7.04], [3.37, 1.01, 0.01], [9.31, 6.04, 6.69], [1.2, 7.63, 9.46], [2.86, 7.05, 7.73], [12.2, 6.57, 3.1], [4.94, 5.52, 7.79], [8.01, 1.39, 6.81], [11.07, 10.54, 7.46], [0.83, 1.02, 0.45], [4.95, 4.38, 5.28], [2.22, 3.48, 0.37], [1.26, 11.9, 5.95], [2.29, 1.55, 2.47], [6.32, 2.18, 4.81], [4.9, 6.01, 2.96], [10.21, 8.53, 11.84], [6.83, 11.15, 3.26], [0.93, 5.69, 0.7], [3.19, 9.21, 5.72], [11.95, 6.67, 10.99], [11.04, 10.94, 4.86], [10.13, 3.27, 6.95], [1.2, 6.9, 5.18], [9.69, 2.31, 9.2], [8.07, 9.0, 7.17], [7.44, 6.82, 8.33], [5.73, 12.47, 5.47], [6.84, 11.65, 11.02], [2.93, 9.85, 9.25], [0.05, 8.14, 0.98], [9.92, 3.8, 2.54], [8.83, 0.95, 11.54], [2.23, 1.6, 7.81], [3.85, 6.78, 5.33], [4.98, 11.28, 0.41], [9.44, 6.43, 3.95], [8.12, 9.15, 3.99]], "Zr": [[7.38, 4.07, 7.26], [6.99, 1.64, 9.45], [11.36, 4.79, 4.99], [3.29, 11.28, 4.04], [12.38, 3.03, 8.66], [10.41, 5.9, 0.81], [7.63, 9.24, 10.04], [12.45, 3.36, 2.32], [6.26, 11.45, 8.08], [4.79, 6.8, 10.32], [8.56, 11.4, 5.8], [4.1, 3.4, 10.27], [12.19, 9.89, 10.27], [7.43, 9.54, 0.77], [5.97, 1.74, 12.2], [7.97, 6.76, 11.35], [10.59, 1.18, 1.18], [11.87, 3.49, 11.7], [12.31, 6.02, 7.64], [1.85, 5.18, 10.36], [9.76, 1.57, 4.32], [7.55, 6.76, 2.17], [2.26, 4.71, 3.56], [11.64, 0.47, 10.58], [5.09, 0.55, 2.5], [4.94, 2.21, 7.46], [0.59, 9.51, 3.79], [4.1, 0.15, 9.92], [9.8, 5.11, 9.45], [7.7, 2.33, 2.0], [2.4, 10.85, 1.36], [5.18, 8.63, 7.89], [9.15, 11.71, 8.99], [2.32, 8.34, 11.88], [0.79, 9.24, 7.12], [8.69, 3.63, 11.86], [6.05, 4.85, 0.08], [3.27, 1.76, 5.01], [6.67, 6.94, 5.42], [0.42, 2.4, 5.47], [10.24, 8.78, 2.27], [10.3, 8.1, 8.79], [7.79, 4.31, 4.25], [2.51, 7.68, 2.59], [5.2, 8.84, 3.0], [12.02, 10.91, 0.74], [11.19, 0.63, 7.09], [10.73, 8.14, 5.57], [2.44, 4.31, 6.87], [4.65, 3.33, 2.28], [0.22, 0.1, 3.39]]}}, "density": {"method": "The volume that VASP's r²SCAN gave after the learned potential's quench.", "known_error": "Against 31 measured amorphous metals it was 3% high on average, and its root-mean-square error in a change was 9%.", "g_per_cm3": 7.96}, "resistivity": {"method": "Calculated by the Kubo–Greenwood formula, in r²SCAN without spin, by our plane-wave PAW DFT code, at 500 eV on a shifted 3×3×3 mesh. The formula's delta function is broadened to a half-width of 0.1 eV at 1/e of its height. The conductivity is averaged over the axes. The structure is VASP's relaxed one, with no thermal motion, so the temperature enters only by the Fermi function. Spin–orbit coupling, localisation beyond the cell, and a real sample's impurities, voids and surfaces are left out.", "known_error": "It narrowly missed our bar on 93 measured amorphous metals with under 40% of Mn, Fe and Co. It was about 10% low on average, and the root-mean-square error of the logarithm was 26% (32% among films), against 53% for one constant. By a split made afterwards, the 71 that are based on transition metals give 21% against 28%, with 83% of clearly different pairs in the right order, where our bar is 85%. All ten that measure over 300 µΩ cm came out at 0.4 to 0.7 of that. Only one of the 93 held nitrogen, and none was a boride or phosphide of an early transition metal.", "cautions": ["Some of these results are doubtful; see the notes after them."], "at_300_k_microohm_cm": 127.0, "at_other_broadenings_microohm_cm": {"0.05 eV": 131.0, "0.2 eV": 124.0, "0.4 eV": 121.0}, "notes_on_the_results": {"cautions": ["In this cell, the program found no broadening at which the conductivity is level at 300 K.", "Among the checked alloys that were calculated at 100 to 200 µΩ cm, one constant did as well as this method (22%), so a small difference from another such alloy may not be real."]}}, "density_of_states": {"method": "Our sums over the same levels, in r²SCAN without spin, by our plane-wave PAW DFT code, each broadened by exp(−x²/s²) with s = 0.15 eV, and counting both spins.", "known_error": "It wasn't checked against measurements. A measured Sommerfeld coefficient is larger than the bare one, by the electrons' coupling to vibrations and spins.", "at_the_fermi_level_per_ev_and_atom": 0.96}, "run_times": ["r²SCAN ground state and Kubo–Greenwood sums in our DFT code (100 atoms): 386 s on 16 vCPUs (AMD EPYC)."]}